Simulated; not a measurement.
{"molecule": "MoCl(CO)3", "what": "The cross section and rate for the ionisation of tricarbonylchloromolybdenum by electrons, with its polarisability, in the gas", "formula": "C3ClMoO3", "ligands": {"CO": "carbonyl"}, "about": "Each species is calculated as one molecule in vacuum, in its lowest form found. Molecules are chosen to fill series, and some have never been made.", "series": ["The ions of MCl(CO)3, in the gas", "The ions of Mo(CO)3X, in the gas", "The ions of MoClₙ(CO)3, in the gas", "The ions of MoCl(CO)ₙ, in the gas"], "method": {"structure": "The lowest form found of the neutral, a doublet, from starts that the learned potential OrbMol-v2 proposed. It was relaxed in ωB97X-D3(BJ), in PySCF.", "cross_section": "The binary-encounter-Bethe (BEB) model of Kim and Rudd (Phys. Rev. A 50, 3954), a formula with no fitted constant, on the binding and kinetic energies of Hartree–Fock orbitals from PySCF 2.15.1. Those are in def2-TZVP. The level with the largest share (99%) of the orbital that ωB97X-D3(BJ)'s ion lacks is moved to ωB97M-V's vertical ionisation energy, as is any that lies above that, and the others keep Hartree–Fock's energies, which are often too deep. The rates depend strongly on those levels, so they're rougher than the peak. It's the total over all the ions that a collision gives, but leaves out excitation followed by autoionisation. Orbitals of like energies are listed together. Atoms beyond Ne have that basis uncontracted, and SBKJC core potentials, after Huo and Kim (Chem. Phys. Lett. 319, 576). Ionisation from those cores is left out.", "on_G₀W₀'s_levels": "The same sum, on ωB97X-D3(BJ)'s orbitals in that basis, with their binding energies from PySCF's G₀W₀ (density-fitted, by analytic continuation), and with no level moved. Each estimates a band of the photoelectron spectrum, without spin–orbit coupling, though beyond about 20 eV a real band often breaks up into satellites. Levels that DFT puts deeper than 40 eV only keep DFT's energies, and are marked so. A level's make-up is Löwdin's, in the free atoms' orbitals. Each spin has levels of its own, which only roughly stand for the ion's multiplets.", "dipole_and_polarisability": "ωB97M-V without its VV10 term, in PySCF, with all electrons in x2c-TZVPPall and diffuse functions. The polarisability is the electronic part alone, from the dipole in small static fields."}, "checks_against_measurements": ["On 1 measured peak cross section of a transition metal's compound, BEB on Hartree–Fock's levels is off by 0.30 Å² (2.0%), but that is too few to judge. BEB on G₀W₀'s levels is off by 9.7%.", "The rates, and the cross sections away from the peak, aren't checked.", "On 23 measured first photoelectron bands of transition metals' compounds (mostly closed shells), G₀W₀ is off by a mean of 0.25 eV (2.6%) and at most 0.7 eV, which passes the limit of 5% that was set beforehand. Their deeper levels aren't checked.", "On 16 measured polarisabilities (of hydrides, halides, three metallocenes and OsO4), ωB97M-V is off by a mean of 0.31 Å³ (3.6%), which passes the limit of 6% that was set beforehand, as do its trends. It had no case like this one, so this counts as unchecked."], "vertical_ionisation_energy_eV": {"ωB97M-V": 8.68, "PBE0-D3(BJ)": 8.78, "r²SCAN-D4": 8.76, "B2GP-PLYP-D3(BJ)": 8.89, "CCSD(T)": 8.79}, "Hartree–Fock_orbitals_[binding_eV,kinetic_eV,electrons]": [[8.9, 41.2, 1, "moved to the ionisation energy"], [9.6, 41.6, 1], [9.8, 47.9, 1], [10.5, 49.1, 1], [10.6, 44.1, 1], [12.4, 22.5, 3], [12.9, 28.1, 1], [13.7, 29.5, 2], [17.2, 54.1, 4], [17.5, 52.0, 3], [18.1, 51.9, 4], [18.4, 50.3, 4], [18.6, 51.6, 1], [19.1, 49.8, 2], [22.0, 69.1, 2], [22.6, 67.7, 3], [22.9, 64.0, 1], [28.6, 15.4, 2], [41.4, 77.5, 6], [50.5, 49.8, 2], [51.8, 49.2, 2], [52.6, 49.4, 2], [82.8, 32.7, 2], [310.2, 436.2, 6], [562.5, 794.4, 6]], "BEB_cross_section_Å²": {"10 eV": 0.136, "12 eV": 0.668, "15 eV": 2.02, "20 eV": 4.57, "30 eV": 9.25, "50 eV": 13.5, "70 eV": 14.8, "100 eV": 14.9, "200 eV": 12.4, "500 eV": 7.58, "1000 eV": 4.68}, "its_peak": {"eV": 86, "Å²": 15.0}, "BEB_rate_coefficient_for_Maxwellian_electrons_m³_per_s": {"kT = 2 eV": {"value": 3.7e-16, "with_the_methods'_highest_and_lowest_ionisation_energies": [3.5e-16, 3.7e-16]}, "kT = 3 eV": {"value": 2.8e-15, "with_the_methods'_highest_and_lowest_ionisation_energies": [2.7e-15, 2.8e-15]}, "kT = 5 eV": {"value": 1.8e-14, "with_the_methods'_highest_and_lowest_ionisation_energies": [1.7e-14, 1.8e-14]}, "kT = 10 eV": {"value": 9.4e-14, "with_the_methods'_highest_and_lowest_ionisation_energies": [9.3e-14, 9.4e-14]}}, "on_G₀W₀'s_levels": {"G₀W₀_levels_[binding_eV,kinetic_eV,electrons,make-up]": [[8.6, 44.4, 1, "44% Mo 4d, 21% O 2p"], [8.9, 50.3, 1, "70% Mo 4d, 20% O 2p"], [9.0, 44.3, 1, "44% Mo 4d, 20% O 2p"], [9.2, 48.8, 2, "64% Mo 4d"], [11.7, 23.4, 3, "91% Cl 3p"], [11.9, 26.4, 1, "78% Cl 3p"], [12.7, 30.4, 2, "74% Cl 3p"], [15.2, 55.7, 3, "47% O 2p, 20% C 2p"], [15.6, 53.9, 3, "55% O 2p, 27% C 2p"], [16.0, 53.7, 4, "52% O 2p, 27% C 2p"], [16.3, 51.6, 5, "54% O 2p, 31% C 2p"], [16.7, 51.6, 3, "54% O 2p, 32% C 2p"], [18.8, 68.6, 2, "48% O 2p, 20% C 2s"], [19.3, 69.0, 2, "49% O 2p, 21% C 2s"], [19.6, 61.4, 2, "36% O 2p, 28% C 2s"], [24.2, 15.6, 2, "91% Cl 3s"], [34.8, 78.5, 4, "57% O 2s"], [35.2, 78.9, 2, "57% O 2s"], [46.1, 49.7, 5, "97% Mo 4p", "DFT's"], [46.8, 49.5, 1, "97% Mo 4p", "DFT's"], [73.3, 33.0, 2, "94% Mo 4s", "DFT's"], [283.5, 435.4, 6, "99% C 1s", "DFT's"], [525.6, 793.7, 6, "100% O 1s", "DFT's"]], "BEB_cross_section_Å²": {"10 eV": 0.334, "12 eV": 1.07, "15 eV": 2.76, "20 eV": 6.25, "30 eV": 11.7, "50 eV": 16.3, "70 eV": 17.6, "100 eV": 17.5, "200 eV": 14.3, "500 eV": 8.67, "1000 eV": 5.32}, "its_peak": {"eV": 81, "Å²": 17.7}, "BEB_rate_coefficient_for_Maxwellian_electrons_m³_per_s": {"kT = 2 eV": 5.7e-16, "kT = 3 eV": 4e-15, "kT = 5 eV": 2.4e-14, "kT = 10 eV": 1.2e-13}, "agreement": "Its first level, at 8.64 eV, is within 1% of ωB97M-V's vertical ionisation energy. Its peak is 18% above that on Hartree–Fock's levels, and its rate at kT = 3 eV is 44% above theirs."}, "in_ωB97M-V": {"dipole_moment_D": 1.86, "mean_polarisability_Å³": 15.5}, "atoms_in_ωB97X-D3(BJ)_Å": "Mo 0.000 0.000 0.000; Cl -0.671 1.938 -1.037; C -0.108 -0.700 1.855; O -0.140 -1.064 2.936; C 1.877 0.074 0.440; O 2.991 0.109 0.703; C 0.526 -1.800 -0.648; O 0.868 -2.814 -1.044", "run_times": ["ωB97X-D3(BJ) relaxations of a neutral species, with its vibrations, and its single points in four functionals and with spin–orbit coupling, and its ions at that structure, its Hartree–Fock orbitals and its dipole in small fields, in PySCF (8 atoms): 3,016 s on 8 vCPUs (AMD EPYC).", "ωB97X-D3(BJ) single points of a neutral and its cation, with the neutral's Hartree–Fock orbitals and G0W0 levels, in PySCF (8 atoms): 181 s on 8 vCPUs (Intel Xeon)."]}